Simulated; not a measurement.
{"formula": "Ca3YPt8", "space_group": "R3m", "property": "optical response and colour of a metal", "method": {"name": "r²SCAN", "program": "dft", "known_error": "In our tests on 21 metals, its reflectance near 633 nm missed the measured one by 4 percentage points in the median, but by 19 to 28 in copper, TiN and AuAl₂, and in an earlier test by 38 in VN."}, "notes": ["The spectrum is that of independent particles, without local fields or spin–orbit coupling. The free electrons' damping isn't calculated, but taken as 0.1 eV. The transitions between bands are smeared by 0.1 eV, and their lifetimes, which would smooth peaks and dips, are left out.", "A reflectance is a flat surface's at normal incidence, and the colour is that of its mirror reflection in daylight. They and ε are means over polarisations. The film is free-standing and has that mean ε, and the sunlight is AM1.5G. The sphere is far smaller than the wavelength, and a value for a range is a mean over photon energy.", "The lowest plasmon is taken as the first energy at which ε₁ rises through zero with an ε₂ under 2, or under 5 if that zero is sharp."], "structure": {"cell": {"a": 5.41, "c": 26.5}, "sites": [["Ca", "3a", 0, 0, 0], ["Ca", "3a", 0, 0, 0.1239], ["Ca", "3a", 0, 0, 0.4957], ["Y", "3a", 0, 0, 0.6217], ["Pt", "3a", 0, 0, 0.3105], ["Pt", "3a", 0, 0, 0.8104], ["Pt", "9b", 0.1657, 0.8343, 0.8946], ["Pt", "9b", 0.1674, 0.8326, 0.3928]], "relaxed_in": "r²SCAN", "starting_structure": "a calculated one from the Alexandria database"}, "values": {"unscreened_plasma_energy_of_free_electrons_eV": 4.55, "polarisation_of_plasmon_and_onset": "none, as they are those of the mean ε", "lowest_plasmon_eV": null, "interband_onset_eV": null, "reflectance_percent": {"450 nm": 56, "550 nm": 57, "633 nm": 56, "650 nm": 56}, "permittivity_at_633_nm": {"ε1": -2.3, "ε2": 20}, "interband_ε2": {"0.5 eV": 39, "0.75 eV": 40, "1 eV": 30, "1.25 eV": 33, "1.5 eV": 24, "2 eV": 20, "3 eV": 12, "5 eV": 5.4}, "plasmonic_quality_−ε1/ε2_at_633_nm": 0.11, "colour_CIELAB": {"L*": 80, "a*": 1, "b*": 2, "C*": 2}, "sunlight_absorbed_by_an_opaque_piece_percent": 38, "daylight_through_a_10_nm_film_percent": 25, "width_of_hyperbolic_range_eV": 0.0, "absorption_of_a_small_sphere_in_water_um2_per_um3": {"400 to 700 nm": 17, "700 to 1350 nm": 5.4}, "mean_interband_ε2_from_800_to_2500_nm": 33}, "ground_state": {"method": "r²SCAN", "program": "dft", "energy_above_hull_meV_per_atom": 14, "magnetic_order": "none"}, "notes_on_the_results": {"notes": ["The free electrons' plasma energy is 4.55 eV (4.5 across c and 4.6 along c). The mean ε₁ first rises through zero at 5.64 eV, but with an ε₂ of 4.1 that is too damped to count as a plasmon. With such a loss a zero counts only if its width is under a fifth of its energy, and this one's width is 2.68 eV. The mean ε has no plasmon up to 24 eV.", "Up to 8 eV, the mean ε₂ of the transitions between bands has a local peak of 5.1 at 7.5 eV. It is already over 1 at 0.3 eV, the lowest energy that is looked at, so no onset is given.", "The absorption of a small sphere of it in water has no strong, clear peak between 0.5 and 5 eV, but rises to 82 μm² per μm³ by 5 eV. The sphere's plasmon needs ε₁ near −3.5 and a small ε₂."]}, "run_times": {"this_property": ["r²SCAN single point with independent-particle optics (12 atoms, 256 k-points, 220 bands, k·p interpolation between the k-points): 5.0 min on 4 vCPUs (Intel Xeon)."]}}